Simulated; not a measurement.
{"material": "Ti₂Cu₃ on AlN(10-10)", "family": "contacts to nitride semiconductors", "design": {"semiconductor": "AlN", "face": "(10-10)", "contact": "Ti2Cu3"}, "name": "Ti₂Cu₃ on AlN(10-10)", "semiconductor": "AlN", "semiconductor_face": "(10-10)", "contact": "Ti2Cu3", "contact_structure": "relaxed from COD 1525232", "contact_space_group": "P4/nmm", "spin": "none, so any magnetic order is left out", "terminating_element": null, "segregated_element": null, "method": "Periodic cells of alternating semiconductor and contact, each with two interfaces and its own orientation of the contact, which takes the strain. The learned potential PET-MAD chose each cell's endings and arrangement. Our DFT code then relaxed all but the semiconductor's middle in r²SCAN (PAW, 480 eV). A barrier joins r²SCAN's Fermi level to the bulk's HSE06 band edges through the electrostatic potential in that middle, with spin–orbit coupling in the valence edge. It and the interface energy are means of the cell's two interfaces. The interface energy is against the bulk semiconductor and the strained contact, whose strain energy is the learned potential's, at the chemical potentials given, which are in the middle of any range that is left free, and against the pure element for any added atoms. That with no reservoir has each cell at the potentials that favour it least, of those that the two crystals allow. A relaxation has settled once its forces are under 0.12 eV/Å and the next step promises under 0.03 eV, or once they are under 0.35 eV/Å and two steps have gained under 0.03 eV.", "check_against_measurements": {"summary": "This method failed its comparison with measurements on such contacts. Against published electron barriers of 13 contacts on GaN and AlN, it was 1.16 eV off (root mean square), though studies of n-type and p-type layers differ by more than that among themselves. Within one study, the difference between two contacts was 1.00 eV off, which is worse than the 0.42 eV of predicting none. AlGaN₂, BN, most compounds and interface energies are unchecked. That comparison came before the search was made to favour stoichiometric faces, and a rerun of most of its cases was still worse than predicting none. The calculated gaps of GaN and AlN are 3.15 and 5.61 eV, against a measured 3.43 (Liu et al., MRS Proceedings) and 6.02 (Physical Review B 82, 075208, 2010). So these values are this method's, and aren't known to be a real contact's.", "properties": {}}, "notes": ["with one cell, the barrier is that of the arrangement found, and another search could give a different one", "every interface is clean and at 0 K; the search lets the outer 3 to 4 Å of each crystal mix, which for a reactive metal can take up most or all of the contact, as that may be only 11 Å thick", "the search is short and can miss the lowest arrangement, and the barriers have no image lowering or band bending", "the k-mesh is shifted to leave out the zone's centre, so states at a band's very edge aren't sampled; a negative barrier means that the Fermi level lies in the band, and its size is rough", "VASP supplied the band edges' small steps from the k-mesh to the true extrema, and the spin–orbit shift", "in choosing the cells, any more or less N than a stoichiometric face has was priced at whichever end of the semiconductor's range of chemical potentials favours it least"], "electron_barrier_eV": 1.97, "hole_barrier_eV": 3.64, "hse06_band_gap_eV": 5.61, "interface_energy_J_per_m2": 1.79, "interface_energy_with_no_reservoir_J_per_m2": 2.04, "values_are": "means over the cells", "cells_without_a_result": 0, "barrier_standard_error_eV": 0.27, "barrier_standard_error_is": "from the 0.27 eV by which such a contact's cells usually scatter", "chemical_potentials_against_the_elements_eV": {"Al": -1.63, "N": -1.63, "Ti": -0.16, "Cu": -0.11}, "cells": [{"contact_face": "(001)", "contact_strains_percent": [6.2, -0.6], "area_angstrom2": 61.8, "formula": "Al72Cu36N72Ti36", "electron_barrier_eV": 1.97, "hole_barrier_eV": 3.64, "interface_energy_J_per_m2": 1.79, "rough_electron_barriers_at_the_semiconductors_upper_and_lower_faces_from_the_field_in_its_middle_eV": [2.07, 1.87], "k_mesh": [4, 4, 1], "largest_force_eV_per_angstrom": 0.094, "relaxation_settled": true, "thickest_mixed_layer_angstrom": 0.2, "contact_atoms": 72, "contact_atoms_over_3.6_angstrom_from_the_semiconductors": 48, "structure_from_the_learned_potential": {"lattice_angstrom": [[6.212, 0.0, 0.0], [0.0, 9.947, 0.0], [1.547, 2.477, 41.352]], "species": ["Cu", "Cu", "Cu", "Cu", "Cu", "Cu", "Ti", "Ti", "Ti", "Ti", "Ti", "Ti", "Ti", "Ti", "Ti", "Ti", "Ti", "Ti", "N", "N", "Al", "Al", "Al", "Al", "N", "N", "N", "N", "Al", "Al", "N", "N", "Al", "Al", "N", "N", "Al", "Al", "Al", "Al", "N", "N", "N", "N", "Al", "Al", "N", "N", "Al", "Al", "N", "N", "N", "N", "Al", "Al", "Al", "Al", "Al", "N", "Al", "N", "Al", "N", "Al", "N", "Al", "N", "Al", "N", "Al", "N", "Al", "N", "Al", "N", "Al", "N", "Al", "N", "Al", "N", "Al", "N", "Al", "N", "Al", "N", "Al", "N", "Al", "N", "Al", "N", "Al", "N", "Al", "N", "Al", "N", "Al", "N", "Al", "N", "Al", "N", "Al", "N", "Al", "N", "Al", "N", "Al", "N", "Al", "N", "Al", "N", "Al", "N", "Al", "N", "Al", "N", "Al", "N", "Al", "N", "Al", "N", "Al", "N", "Al", "N", "Al", "N", "Al", "N", "N", "N", "Al", "Al", "Al", "Al", "N", "N", "Al", "Al", "N", "N", "N", "N", "Al", "Al", "N", "N", "Al", "Al", "Al", "Al", "N", "N", "Ti", "Ti", "Ti", "Ti", "Ti", "Ti", "Ti", "Ti", "Ti", "Ti", "Ti", "Ti", "Cu", "Cu", "Cu", "Cu", "Cu", "Cu", "Cu", "Cu", "Cu", "Cu", "Cu", "Cu", "Ti", "Ti", "Ti", "Ti", "Ti", "Ti", "Cu", "Cu", "Cu", "Cu", "Cu", "Cu", "Cu", "Cu", "Cu", "Cu", "Cu", "Cu", "Ti", "Ti", "Ti", "Ti", "Ti", "Ti", "Cu", "Cu", "Cu", "Cu", "Cu", "Cu"], "cartesian_positions_angstrom": [[4.66, 3.553, -17.659], [1.554, 3.553, -17.659], [1.554, 7.003, -17.629], [4.66, 7.003, -17.629], [1.553, 0.282, -17.57], [4.659, 0.281, -17.57], [0.001, 5.269, -16.44], [3.107, 5.269, -16.44], [6.212, 1.931, -16.234], [3.106, 1.931, -16.234], [6.209, 8.602, -16.189], [3.103, 8.602, -16.189], [1.554, 3.838, -14.647], [4.66, 3.839, -14.647], [4.66, 6.619, -14.578], [1.554, 6.618, -14.578], [1.554, 0.437, -14.312], [4.66, 0.434, -14.312], [6.214, 5.215, -14.304], [3.108, 5.215, -14.304], [3.109, 8.353, -13.088], [0.005, 8.353, -13.088], [6.214, 2.275, -13.002], [3.11, 2.275, -13.002], [0.002, 0.36, -12.914], [3.108, 0.36, -12.914], [3.106, 3.034, -11.224], [-0.0, 3.034, -11.224], [-0.002, 4.878, -11.159], [3.104, 4.878, -11.159], [3.104, 8.097, -11.185], [-0.001, 8.097, -11.185], [3.105, 9.976, -11.067], [-0.001, 9.976, -11.067], [4.657, 5.561, -10.435], [1.551, 5.561, -10.435], [1.551, 7.484, -10.361], [4.657, 7.484, -10.361], [4.659, 2.472, -10.287], [1.553, 2.472, -10.287], [4.658, 0.611, -10.237], [1.552, 0.611, -10.237], [1.552, 8.031, -8.55], [4.658, 8.031, -8.55], [4.658, 4.983, -8.504], [1.552, 4.983, -8.504], [1.552, 3.101, -8.533], [4.658, 3.102, -8.532], [4.658, 9.932, -8.456], [1.552, 9.933, -8.456], [-0.002, 5.573, -7.658], [3.104, 5.573, -7.658], [-0.001, 0.595, -7.605], [3.105, 0.595, -7.605], [3.105, 7.472, -7.627], [-0.001, 7.472, -7.627], [3.105, 2.494, -7.608], [6.211, 2.494, -7.608], [3.106, 0.007, -5.802], [3.106, 8.054, -5.845], [3.106, 4.987, -5.817], [3.106, 3.094, -5.842], [6.212, 0.007, -5.802], [6.212, 8.054, -5.845], [6.212, 4.987, -5.817], [6.212, 3.094, -5.842], [1.553, 7.475, -4.931], [1.553, 5.576, -4.931], [1.553, 2.501, -4.931], [1.553, 0.602, -4.931], [4.659, 7.475, -4.931], [4.659, 5.576, -4.931], [4.659, 2.501, -4.931], [4.659, 0.602, -4.931], [4.659, 0.014, -3.138], [4.659, 8.062, -3.138], [4.659, 4.988, -3.138], [4.659, 3.089, -3.138], [1.553, 0.014, -3.138], [1.553, 8.062, -3.138], [1.553, 4.988, -3.138], [1.553, 3.089, -3.138], [3.106, 7.475, -2.242], [3.106, 5.576, -2.242], [3.106, 2.501, -2.242], [3.106, 0.602, -2.242], [6.212, 7.475, -2.242], [6.212, 5.576, -2.242], [6.212, 2.501, -2.242], [6.212, 0.602, -2.242], [6.212, 0.014, -0.448], [6.212, 8.062, -0.448], [6.212, 4.988, -0.448], [6.212, 3.089, -0.448], [3.106, 0.014, -0.448], [3.106, 8.062, -0.448], [3.106, 4.988, -0.448], [3.106, 3.089, -0.448], [4.659, 7.475, 0.448], [4.659, 5.576, 0.448], [4.659, 2.501, 0.448], [4.659, 0.602, 0.448], [1.553, 7.475, 0.448], [1.553, 5.576, 0.448], [1.553, 2.501, 0.448], [1.553, 0.602, 0.448], [1.553, 0.014, 2.242], [1.553, 8.062, 2.242], [1.553, 4.988, 2.242], [1.553, 3.089, 2.242], [4.659, 0.014, 2.242], [4.659, 8.062, 2.242], [4.659, 4.988, 2.242], [4.659, 3.089, 2.242], [6.212, 7.475, 3.138], [6.212, 5.576, 3.138], [6.212, 2.501, 3.138], [6.212, 0.602, 3.138], [3.106, 7.475, 3.138], [3.106, 5.576, 3.138], [3.106, 2.501, 3.138], [3.106, 0.602, 3.138], [3.106, 0.014, 4.931], [3.106, 8.062, 4.931], [3.106, 4.988, 4.931], [3.106, 3.089, 4.931], [6.212, 0.014, 4.931], [6.212, 8.062, 4.931], [6.212, 4.988, 4.931], [6.212, 3.089, 4.931], [1.553, 7.449, 5.758], [1.552, 5.543, 5.845], [1.553, 2.517, 5.857], [1.553, 0.635, 5.828], [4.659, 7.449, 5.758], [4.658, 5.543, 5.845], [4.659, 2.517, 5.857], [4.658, 0.636, 5.828], [4.66, 8.114, 7.508], [1.554, 8.114, 7.508], [1.554, 9.993, 7.584], [4.66, 9.993, 7.584], [1.553, 4.965, 7.648], [4.659, 4.965, 7.649], [4.659, 3.062, 7.834], [1.554, 3.062, 7.834], [0.001, 7.506, 8.287], [3.107, 7.506, 8.287], [-0.0, 5.635, 8.423], [3.106, 5.635, 8.423], [3.107, 0.574, 8.52], [0.001, 0.574, 8.52], [0.001, 2.45, 8.75], [3.107, 2.45, 8.75], [0.003, 7.806, 10.134], [3.109, 7.806, 10.134], [3.108, 9.679, 10.202], [6.211, 9.679, 10.202], [0.008, 5.91, 10.294], [3.11, 5.91, 10.294], [6.212, 2.686, 11.012], [3.107, 2.686, 11.012], [4.66, 7.894, 11.506], [1.554, 7.9, 11.506], [1.555, 4.094, 11.555], [4.661, 4.096, 11.555], [4.658, 1.311, 11.69], [1.553, 1.309, 11.691], [6.211, 6.028, 13.248], [3.105, 6.028, 13.248], [3.105, 9.449, 13.323], [6.211, 9.448, 13.323], [3.109, 2.772, 13.359], [0.003, 2.772, 13.359], [4.66, 7.717, 14.601], [1.554, 7.718, 14.601], [1.555, 4.44, 14.658], [4.661, 4.44, 14.658], [4.661, 1.122, 14.7], [1.555, 1.122, 14.7], [6.21, 2.78, 15.951], [6.211, 9.392, 15.909], [6.212, 6.084, 15.874], [3.105, 2.78, 15.951], [3.105, 9.393, 15.909], [3.105, 6.084, 15.874], [4.656, 4.436, 17.234], [4.656, 1.109, 17.251], [4.656, 7.738, 17.204], [1.55, 4.436, 17.235], [1.55, 1.109, 17.251], [1.55, 7.738, 17.204], [6.21, 2.775, 18.581], [6.21, 9.395, 18.562], [6.21, 6.088, 18.552], [3.104, 2.775, 18.581], [3.105, 9.395, 18.562], [3.104, 6.088, 18.552], [4.655, 4.419, 19.814], [4.655, 1.122, 19.823], [4.656, 7.745, 19.792], [1.549, 4.419, 19.814], [1.549, 1.122, 19.823], [1.55, 7.745, 19.792], [6.207, 2.769, 21.172], [6.207, 9.418, 21.143], [6.207, 6.073, 21.131], [3.101, 2.769, 21.172], [3.101, 9.418, 21.143], [3.101, 6.073, 21.131], [4.655, 4.402, 22.483], [4.655, 1.136, 22.504], [4.655, 7.749, 22.395], [1.549, 4.402, 22.483], [1.55, 1.136, 22.504], [1.549, 7.749, 22.395]]}, "structure_relaxed_in_r2scan": {"lattice_angstrom": [[6.212, 0.0, 0.0], [0.0, 9.947, 0.0], [1.552, 2.561, 41.474]], "species": ["Cu", "Cu", "Cu", "Cu", "Cu", "Cu", "Ti", "Ti", "Ti", "Ti", "Ti", "Ti", "Ti", "Ti", "Ti", "Ti", "Ti", "Ti", "N", "N", "Al", "Al", "Al", "Al", "N", "N", "N", "N", "Al", "Al", "N", "N", "Al", "Al", "N", "N", "Al", "Al", "Al", "Al", "N", "N", "N", "N", "Al", "Al", "N", "N", "Al", "Al", "N", "N", "N", "N", "Al", "Al", "Al", "Al", "Al", "N", "Al", "N", "Al", "N", "Al", "N", "Al", "N", "Al", "N", "Al", "N", "Al", "N", "Al", "N", "Al", "N", "Al", "N", "Al", "N", "Al", "N", "Al", "N", "Al", "N", "Al", "N", "Al", "N", "Al", "N", "Al", "N", "Al", "N", "Al", "N", "Al", "N", "Al", "N", "Al", "N", "Al", "N", "Al", "N", "Al", "N", "Al", "N", "Al", "N", "Al", "N", "Al", "N", "Al", "N", "Al", "N", "Al", "N", "Al", "N", "Al", "N", "Al", "N", "Al", "N", "Al", "N", "Al", "N", "N", "N", "Al", "Al", "Al", "Al", "N", "N", "Al", "Al", "N", "N", "N", "N", "Al", "Al", "N", "N", "Al", "Al", "Al", "Al", "N", "N", "Ti", "Ti", "Ti", "Ti", "Ti", "Ti", "Ti", "Ti", "Ti", "Ti", "Ti", "Ti", "Cu", "Cu", "Cu", "Cu", "Cu", "Cu", "Cu", "Cu", "Cu", "Cu", "Cu", "Cu", "Ti", "Ti", "Ti", "Ti", "Ti", "Ti", "Cu", "Cu", "Cu", "Cu", "Cu", "Cu", "Cu", "Cu", "Cu", "Cu", "Cu", "Cu", "Ti", "Ti", "Ti", "Ti", "Ti", "Ti", "Cu", "Cu", "Cu", "Cu", "Cu", "Cu"], "cartesian_positions_angstrom": [[4.659, 3.46, -17.773], [1.553, 3.459, -17.773], [1.553, 6.978, -17.72], [4.659, 6.978, -17.72], [1.553, 0.146, -17.685], [4.659, 0.145, -17.684], [0.0, 5.22, -16.617], [3.106, 5.22, -16.617], [6.212, 1.787, -16.377], [3.106, 1.787, -16.377], [6.212, 8.526, -16.198], [3.106, 8.526, -16.198], [1.553, 3.704, -14.798], [4.659, 3.704, -14.798], [4.659, 6.488, -14.624], [1.553, 6.488, -14.624], [1.553, 0.45, -14.389], [4.659, 0.449, -14.389], [6.212, 5.026, -14.595], [3.106, 5.026, -14.595], [3.106, 8.265, -13.12], [0.0, 8.265, -13.12], [6.212, 2.283, -13.012], [3.106, 2.283, -13.012], [-0.0, 0.347, -12.937], [3.106, 0.347, -12.937], [3.106, 3.08, -11.242], [-0.0, 3.08, -11.242], [0.0, 4.971, -11.263], [3.105, 4.971, -11.263], [3.106, 8.125, -11.178], [-0.0, 8.125, -11.178], [3.106, 9.991, -11.097], [-0.0, 9.991, -11.097], [4.659, 5.576, -10.374], [1.553, 5.576, -10.373], [1.553, 7.491, -10.368], [4.659, 7.491, -10.368], [4.659, 2.526, -10.315], [1.553, 2.526, -10.315], [4.659, 0.652, -10.251], [1.553, 0.652, -10.251], [1.553, 8.057, -8.536], [4.659, 8.057, -8.537], [4.659, 5.002, -8.535], [1.553, 5.001, -8.534], [1.553, 3.112, -8.524], [4.659, 3.112, -8.524], [4.659, 9.959, -8.488], [1.553, 9.959, -8.488], [-0.0, 5.583, -7.64], [3.106, 5.583, -7.64], [-0.0, 0.609, -7.604], [3.106, 0.609, -7.604], [3.106, 7.481, -7.636], [-0.0, 7.481, -7.636], [3.106, 2.51, -7.624], [6.212, 2.51, -7.624], [3.106, 0.013, -5.82], [3.106, 8.061, -5.834], [3.106, 4.992, -5.835], [3.106, 3.094, -5.831], [6.212, 0.013, -5.82], [6.212, 8.061, -5.834], [6.212, 4.992, -5.835], [6.212, 3.094, -5.831], [1.553, 7.475, -4.931], [1.553, 5.576, -4.931], [1.553, 2.501, -4.931], [1.553, 0.602, -4.931], [4.659, 7.475, -4.931], [4.659, 5.576, -4.931], [4.659, 2.501, -4.931], [4.659, 0.602, -4.931], [4.659, 0.014, -3.138], [4.659, 8.062, -3.138], [4.659, 4.988, -3.138], [4.659, 3.089, -3.138], [1.553, 0.014, -3.138], [1.553, 8.062, -3.138], [1.553, 4.988, -3.138], [1.553, 3.089, -3.138], [3.106, 7.475, -2.242], [3.106, 5.576, -2.242], [3.106, 2.501, -2.242], [3.106, 0.602, -2.242], [6.212, 7.475, -2.242], [6.212, 5.576, -2.242], [6.212, 2.501, -2.242], [6.212, 0.602, -2.242], [6.212, 0.014, -0.448], [6.212, 8.062, -0.448], [6.212, 4.988, -0.448], [6.212, 3.089, -0.448], [3.106, 0.014, -0.448], [3.106, 8.062, -0.448], [3.106, 4.988, -0.448], [3.106, 3.089, -0.448], [4.659, 7.475, 0.448], [4.659, 5.576, 0.448], [4.659, 2.501, 0.448], [4.659, 0.602, 0.448], [1.553, 7.475, 0.448], [1.553, 5.576, 0.448], [1.553, 2.501, 0.448], [1.553, 0.602, 0.448], [1.553, 0.014, 2.242], [1.553, 8.062, 2.242], [1.553, 4.988, 2.242], [1.553, 3.089, 2.242], [4.659, 0.014, 2.242], [4.659, 8.062, 2.242], [4.659, 4.988, 2.242], [4.659, 3.089, 2.242], [6.212, 7.475, 3.138], [6.212, 5.576, 3.138], [6.212, 2.501, 3.138], [6.212, 0.602, 3.138], [3.106, 7.475, 3.138], [3.106, 5.576, 3.138], [3.106, 2.501, 3.138], [3.106, 0.602, 3.138], [3.106, 0.014, 4.931], [3.106, 8.062, 4.931], [3.106, 4.988, 4.931], [3.106, 3.089, 4.931], [6.212, 0.014, 4.931], [6.212, 8.062, 4.931], [6.212, 4.988, 4.931], [6.212, 3.089, 4.931], [1.553, 7.447, 5.77], [1.553, 5.545, 5.837], [1.553, 2.522, 5.891], [1.553, 0.637, 5.801], [4.659, 7.447, 5.77], [4.659, 5.545, 5.837], [4.659, 2.522, 5.891], [4.659, 0.637, 5.801], [4.659, 8.119, 7.492], [1.553, 8.119, 7.492], [1.553, 9.997, 7.568], [4.659, 9.997, 7.568], [1.553, 4.963, 7.671], [4.659, 4.963, 7.671], [4.659, 3.064, 7.82], [1.553, 3.064, 7.82], [-0.0, 7.508, 8.283], [3.106, 7.508, 8.283], [-0.0, 5.645, 8.436], [3.106, 5.645, 8.436], [3.106, 0.574, 8.468], [-0.0, 0.574, 8.468], [-0.0, 2.447, 8.789], [3.106, 2.447, 8.789], [-0.0, 7.829, 10.1], [3.106, 7.829, 10.1], [3.106, 9.691, 10.154], [6.212, 9.691, 10.154], [-0.0, 5.948, 10.336], [3.106, 5.948, 10.336], [6.212, 2.617, 10.89], [3.106, 2.617, 10.89], [4.659, 8.0, 11.551], [1.553, 8.0, 11.551], [1.553, 4.036, 11.467], [4.659, 4.036, 11.467], [4.659, 1.243, 11.698], [1.553, 1.243, 11.698], [6.212, 5.997, 13.18], [3.106, 5.997, 13.18], [3.106, 9.47, 13.353], [6.212, 9.47, 13.353], [3.106, 2.772, 13.299], [-0.0, 2.772, 13.299], [4.658, 7.686, 14.571], [1.553, 7.686, 14.571], [1.553, 4.43, 14.619], [4.658, 4.43, 14.619], [4.658, 1.158, 14.688], [1.553, 1.158, 14.688], [6.211, 2.796, 15.919], [6.211, 9.387, 15.908], [6.211, 6.073, 15.841], [3.106, 2.796, 15.919], [3.106, 9.387, 15.908], [3.106, 6.073, 15.841], [4.658, 4.438, 17.212], [4.658, 1.111, 17.233], [4.658, 7.731, 17.185], [1.552, 4.438, 17.212], [1.552, 1.111, 17.233], [1.552, 7.731, 17.185], [6.211, 2.776, 18.574], [6.211, 9.391, 18.566], [6.211, 6.089, 18.551], [3.105, 2.776, 18.574], [3.105, 9.391, 18.566], [3.105, 6.089, 18.551], [4.658, 4.419, 19.796], [4.658, 1.118, 19.808], [4.658, 7.744, 19.781], [1.552, 4.419, 19.796], [1.552, 1.118, 19.808], [1.552, 7.744, 19.781], [6.211, 2.761, 21.166], [6.211, 9.429, 21.151], [6.211, 6.062, 21.132], [3.105, 2.761, 21.166], [3.105, 9.429, 21.151], [3.105, 6.062, 21.132], [4.658, 4.379, 22.488], [4.658, 1.14, 22.524], [4.658, 7.754, 22.387], [1.552, 4.379, 22.488], [1.552, 1.14, 22.524], [1.552, 7.754, 22.387]]}}], "notes_on_the_results": {"notes": ["the search could add or remove atoms at the chemical potentials given, as if from a reservoir, and the interface energy includes what that gained; had the two crystals been their only source, with pure elements left over, the same cells would give 2.04 J/m², or less if those elements reacted in turn"]}, "run_times": ["structure search with the learned potential PET-MAD (216 atoms): 1,465 s on 16 vCPUs (AMD EPYC).", "r²SCAN relaxation in our DFT code (216 atoms): 1,075 s on 16 vCPUs (Intel Xeon).", "r²SCAN single point in our DFT code (216 atoms): 5,356 s on 16 vCPUs (Intel Xeon)."]}